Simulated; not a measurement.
{"formula": "RhSb3", "space_group": "Im-3", "property": "the elastic constants, and the bulk, shear and Young's moduli", "method": {"name": "small strains, starting from the crystal as relaxed in BEEF-vdW", "program": "VASP 6.6.1", "run_in": "BEEF-vdW", "as_run": ["VASP strained the relaxed crystal, in BEEF-vdW."], "in_general": "The cell is strained slightly along each independent direction, its atoms are relaxed, and the elastic constants are read from the stresses, in the ground state's own method and magnetic order. The moduli are Hill's means for a dense polycrystal at 0 K. They say how a perfect crystal gives at first, and nothing of when it yields or breaks. Our DFT code, VASP or ABINIT gives the forces and stresses, and our own scripts fit the constants to them. Outside our DFT code they also relax the atoms, and they correct VASP's stress for its cutoff."}, "notes": ["VASP strained the relaxed crystal, in BEEF-vdW."], "structure": {"cell": {"a": 9.449}, "sites": [["Rh", "8c", 0.25, 0.25, 0.25], ["Sb", "24g", 0, 0.1544, 0.3401]], "relaxed_in": "BEEF-vdW", "starting_structure": "a measured one from the Crystallography Open Database"}, "values": {"bulk_modulus_in_GPa": 80, "shear_modulus_in_GPa": 48, "Young's_modulus_in_GPa": 121}, "notes_on_the_results": {"notes": ["Elastic constants in GPa (atoms relaxed under strains of about 2%): C₁₁ = 157, C₁₂ = 40.9, C₄₄ = 42.8.", "A polycrystal, by Hill's mean: bulk modulus 79.5 GPa, shear modulus 48.3 GPa, Young's modulus 121 GPa, Poisson's ratio 0.25."]}, "run_times": {"this_calculation": ["The learned potential PET-OMat, finite-difference Hessian to precondition DFT's relaxation, 2 runs (16 atoms): 11 s each on 4 vCPUs (AMD EPYC).", "VASP, BEEF-vdW relaxation in a fixed cell for the elastic constants, 2 runs (16 atoms, 7×7×7 k-mesh, 3 steps): 45 to 55 min each on 32 vCPUs (AMD EPYC).", "Together these used 54 vCPU-hours."]}}